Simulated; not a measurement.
{"formula": "Ni2AsSe3", "space_group": "P-3m1", "property": "electric field gradients and quadrupole couplings", "method": {"name": "r²SCAN+rVV10", "program": "our DFT code", "known_error": "In our tests on 74 crystals, 83 quadrupole couplings of various elements lay typically 10% from the measured ones, and within 25% four times in five, though small ones can be far off."}, "notes": ["The gradients are for atoms at rest. Vzz is the tensor's principal value of largest size. A coupling is the size of eQVzz/h, for the isotope's tabulated quadrupole moment Q (Stone, IAEA, INDC(NDS)-0833, 2021). A site's number counts its element's sites in the structure's order."], "caution": "Some of these results are doubtful; see the notes after them.", "structure": {"cell": {"a": 7.128, "c": 4.752}, "sites": [["Ni", "1a", 0, 0, 0], ["Ni", "3e", 0.5, 0, 0], ["As", "2d", "1/3", "2/3", 0.2661], ["Se", "6i", 0.1718, 0.8282, 0.7521]], "relaxed_in": "r²SCAN+rVV10", "starting_structure": "a calculated one from the Alexandria database"}, "values": {"sites": {"Ni1": {"Vzz_1e21_V_per_m2": -0.24, "asymmetry": 0.0, "isotope": "61Ni", "quadrupole_coupling_size_MHz": 0.924, "highest_NQR_line_MHz": 0.462}, "Ni2": {"Vzz_1e21_V_per_m2": -2.75, "asymmetry": 0.49, "isotope": "61Ni", "quadrupole_coupling_size_MHz": 10.8, "highest_NQR_line_MHz": 5.59}, "As": {"Vzz_1e21_V_per_m2": 13.0, "asymmetry": 0.0, "Vzz_axis": "along c", "isotope": "75As", "quadrupole_coupling_size_MHz": 98.0, "highest_NQR_line_MHz": 49.0}, "Se": {"Vzz_1e21_V_per_m2": 4.79, "asymmetry": 0.11}}}, "ground_state": {"method": "r²SCAN+rVV10", "program": "our DFT code", "energy_above_hull_meV_per_atom": 76, "magnetic_order": "none"}, "notes_on_the_results": {"notes": ["By Löwdin's projections, As's p orbital along the axis of Vzz holds 1.00 electrons, and the two across it 1.18 each on average. These counts move charge from anions to cations, so they compare only between sites with like neighbours, and to about 0.03 electron. In our tests an imbalance of under 0.2 electron followed the gradient poorly.", "The gradient at Ni1 and Ni2 is less sure than the known error says. In our repeats of gradients over 0.3 × 10²¹ V/m² that passed our other checks, our DFT code's and VASP's sizes differed by over a quarter at 17 of 48 sites of Ni and 12 of 44 of Ir, against 4% of all others.", "At Ni1, Ni2 and Se, a coarser mesh of k-points may change the gradient by up to a quarter, or by 0.04 × 10²¹ V/m² where it is small."]}, "run_times": {"this_property": ["Our DFT code, r²SCAN+rVV10 single point with electric field gradients, 2 runs (12 atoms): 14 s (528 k-points) and 24 s (1,125 k-points) on 16 vCPUs (Intel Xeon).", "Our DFT code, r²SCAN+rVV10 single point (12 atoms, 528 k-points): 20 s on 16 vCPUs (Intel Xeon).", "Together these used 15 vCPU-minutes."]}}